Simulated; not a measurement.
{"formula": "K4Al3Si3O12Cl", "space_group": "P-43n", "property": "Pockels effect", "method": {"name": "r²SCAN perturbation theory for χ⁽²⁾, the Raman tensors, the Born charges and the vibrations at Γ, in a clamped cell at 0 K and at low optical frequency", "program": "The DFT code, with our own scripts for combining those by Veithen, Gonze and Ghosez's formula", "known_error": "In our tests on ten bulk crystals with gaps over 1.5 eV in r²SCAN, a main entry was typically 16% from the measured one and 0.6 to 1.3 times it, but three or four times off against films of AlN and GaN, and other entries were rougher."}, "notes": ["r is in Voigt's notation, with x, y and z along a, b and c. Symmetry gives the entries that aren't listed, and all change sign in the inverted crystal.", "Each largest value is over all polarisations of the light and directions of the field. The field's sense, which isn't given, is the one that makes r positive, and its parts' signs follow that.", "A field E changes the refractive index n by −n³rE/2.", "A direction in square brackets is a lattice vector's.", "The remaining notes are on the crystal's structure and ground state.", "The gap in r²SCAN is typically 20 to 30% too narrow, by our tests."], "structure": {"cell": {"a": 9.283}, "sites": [["K", "8e", 0.1878, 0.1878, 0.1878], ["Al", "6c", 0.25, 0.5, 0], ["Si", "6d", 0.25, 0, 0.5], ["O", "24i", 0.0207, 0.3557, 0.6536], ["Cl", "2a", 0, 0, 0]], "relaxed_in": "r²SCAN", "starting_structure": "a calculated one from the Materials Project"}, "values": {"largest_r_pm_per_V": 0.61, "largest_n3r_pm_per_V": 1.99, "largest_n3r_over_the_permittivity_along_the_field_pm_per_V": 0.45, "of_the_largest_r": {"light_polarised": "along [111]", "field": "along [111]", "electrons_part_pm_per_V": 0.01, "ions_part_pm_per_V": 0.6, "clamped_permittivity_along_the_field": 4.43, "vibrations_that_give_most": [{"frequency_cm-1": 165, "part_pm_per_V": 0.24, "kinetic_energy": "66% on K and 18% on O"}, {"frequency_cm-1": 114, "part_pm_per_V": 0.21, "kinetic_energy": "85% on O"}, {"frequency_cm-1": 160, "part_pm_per_V": 0.13, "kinetic_energy": "32% on O, 30% on K, 15% on Cl, 12% on Si and 10% on Al"}]}, "r_pm_per_V": {"r41": 0.53}, "electrons_parts_pm_per_V": {"r41": 0.01}, "ions_parts_pm_per_V": {"r41": 0.52}, "refractive_index": 1.484}, "ground_state": {"method": "r²SCAN", "program": "dft", "energy_above_hull_meV_per_atom": 3, "magnetic_order": "none"}, "notes_on_the_results": {"notes": ["The electrons' response keeps r²SCAN's own gap, which is about 5.2 eV on its k-mesh, though a mesh can miss the band edges. The cell is clamped, as above its acoustic resonances, so the part that a piezoelectric strain adds is left out.", "The product n³r is largest for about the same light and field as r.", "The ratio of n³r to the clamped permittivity along the field is largest for about the same light and field as r."]}, "run_times": {"this_property": ["r²SCAN DFPT Raman tensors and χ⁽²⁾ with their ground state (46 atoms, 2×2×2 k-mesh, further k-points of its own for the field's response): 91 s on 16 vCPUs (AMD EPYC).", "r²SCAN DFPT Γ-point phonons, permittivity and Born charges with their ground state (46 atoms, 3×3×3 k-mesh, further k-points of its own for the field's response): 1.9 min on 16 vCPUs (AMD EPYC).", "Together these used 54 vCPU-minutes."]}}